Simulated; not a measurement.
{"material": "amorphous SiO₂/largely crystalline HfO₂ with an oxide layer of 75% Mg and 25% Ge", "family": "dipole layers between amorphous silica and largely crystalline hafnia", "design": {"dopant": "Ge", "codopant": "Mg", "share": 75}, "added_cations_1e14_per_cm2": {"Ge": 1.81, "Mg": 5.44}, "method": "Learned potentials made this structure. NEP89 quenched the two films, and PET-MAD relaxed them, and then, with every mass set to 25 u, melted the middle of the stack at 5000 K, held it at 3200 K for 4.5 ps, cooled it to 1400 K in 9 ps and then to 100 K, and relaxed it. r²SCAN at 500 eV (PAW, Γ point, dipole correction) then relaxed it for up to 12 steps, towards 0.12 eV/Å. Atoms tagged 0 stayed where the potentials put them, and those tagged 2 moved as one body. The undoped stacks' and crystalline oxides' values were calculated beforehand in the DFT code, with the same PAW files. A threshold shift is the vacuum step of a blank, which is the same stack with a layer of HfO₂, less this stack's.", "check_against_measurements": "This method missed its check: for six elements, differences between mean shifts were 0.32 V off, where 0.25 was allowed and predicting no change gives 0.44. That supports a large change's direction, and not its size. The other quantities are unchecked. No measured shift was compared for Ge.", "limits": "There is no silicon channel, gate metal or fixed charge, and the layer was put at the interface by hand. The potentials have no explicit long-range electrostatics. PET-MAD's energies favour large dipoles more than r²SCAN's do, so it probably exaggerates differences between layers. The slab's free faces can set its gap. The melt's height is fixed by an assumed volume for each oxide, which the added thickness mostly repeats.", "note": "This is one small glass. Its step scatters from glass to glass by 0.6 to 1.2 V, depending on the layer, so only the mean of many is a prediction. A state's shares are as the DFT code divides it among the atoms, and another division would give other shares.", "zero_of_the_shifts": "The blank only adds HfO₂ to HfO₂, which should shift nothing, yet its vacuum step lies 0.26 ± 0.05 V from that of the stack with no layer, for an unknown cause. So the zero of these shifts is unsure by about that much, and those from the blank were mostly more negative than the measured ones.", "threshold_shift_of_all_cells_V": {"mean": -0.305, "standard_error": 0.086, "cells": 127, "mean_from_the_stack_with_no_layer": -0.042}, "r2SCAN": {"vacuum_step_hafnia_less_silica_eV": -0.775, "slab_gap_eV": 4.129, "highest_filled_state_shares": {"O": 0.95, "Si": 0.0, "Hf": 0.05, "Mg": 0.0, "Ge": 0.0}, "lowest_empty_state_shares": {"O": 0.6, "Si": 0.06, "Hf": 0.14, "Mg": 0.08, "Ge": 0.12}, "threshold_shift_V": -0.613, "largest_force_left_eV_per_angstrom": 0.12, "dopants": {"Ge": {"effective_coordination_number": 3.93, "oxygen_bond_angstrom": 1.769, "share_of_its_oxygens_on_Si": 0.25, "share_of_its_oxygens_on_Hf": 0.5}, "Mg": {"effective_coordination_number": 4.23, "oxygen_bond_angstrom": 2.015, "share_of_its_oxygens_on_Si": 0.56, "share_of_its_oxygens_on_Hf": 0.44}}, "Si_O_Si_bridges": 42, "oxygens_on_one_Si": 12, "O_O_bonds": 0}, "structure_from_the_learned_potentials": {"cell_angstrom": [10.5, 10.5, 28.0], "elements": "O O O Si O O Si Si O O O O O O Si O O Si Si O O O Si O O Si Si Si Si O O O Si Si O O O O O O O O O Si O Si O O O O O O Si Si Si O Si O Si O Si O O Si O Si Si O O O O O O O Hf O O O Hf O O O Hf O O O O Hf Hf Hf O Hf Hf Hf O Hf Hf O Hf O Hf Hf O O O Hf Hf O O O O O Hf O O O Hf O O O Hf Hf O Hf O Hf Hf O O O O O O O O O Hf O O O O O O O Mg Mg O Mg Mg O Mg Mg O O Ge O O O Ge O O O", "tags": "001010111011001110000110000011110101011110001100110011000111111100001100212122211211121222112121112111212212211112122212222121111112221122221212111111111111111111", "positions_angstrom": [[1.993, 1.491, 8.725], [4.124, 2.274, 7.328], [9.531, 8.206, 12.325], [9.264, 4.665, 5.804], [8.053, 1.381, 9.775], [5.684, 2.677, 5.297], [4.652, 9.715, 9.425], [3.494, 5.409, 12.854], [5.886, 0.134, 9.91], [8.797, 4.752, 7.358], [4.351, 6.774, 12.498], [1.032, 5.634, 9.345], [2.145, 7.383, 7.788], [10.11, 0.345, 8.48], [5.29, 4.193, 9.67], [8.689, 9.402, 10.18], [3.748, 3.701, 9.358], [0.971, 0.713, 7.718], [4.201, 2.12, 5.722], [4.209, 0.537, 5.36], [8.827, 8.846, 5.814], [1.8, 1.04, 11.961], [8.633, 0.051, 9.041], [0.707, 1.694, 6.435], [6.186, 9.282, 5.793], [2.077, 8.446, 6.556], [9.853, 7.606, 6.123], [4.667, 9.713, 6.181], [3.282, 0.361, 11.956], [6.828, 1.204, 12.115], [4.338, 1.5, 12.418], [6.373, 4.528, 8.514], [0.854, 7.152, 8.753], [8.74, 5.208, 11.057], [7.365, 2.613, 7.427], [4.354, 4.064, 13.35], [4.688, 10.034, 7.77], [7.761, 4.961, 12.361], [2.522, 5.25, 11.523], [0.431, 8.036, 10.06], [8.523, 9.751, 14.214], [10.065, 7.369, 7.75], [2.804, 2.816, 5.149], [7.881, 3.848, 8.345], [3.465, 10.26, 10.423], [6.6, 1.42, 10.539], [1.689, 9.894, 7.16], [1.978, 3.761, 7.426], [10.326, 5.248, 11.657], [5.264, 5.582, 10.512], [3.549, 8.567, 5.88], [7.71, 10.076, 7.817], [0.846, 2.33, 12.055], [1.187, 4.83, 10.734], [2.926, 2.761, 8.295], [8.186, 3.61, 5.131], [1.425, 3.113, 6.041], [4.728, 8.103, 9.792], [8.991, 8.256, 13.86], [1.058, 3.221, 10.665], [5.248, 7.139, 11.044], [5.93, 2.892, 10.434], [3.39, 9.75, 13.139], [9.42, 8.075, 10.722], [9.304, 6.249, 5.387], [7.235, 2.443, 5.805], [7.643, 9.903, 6.206], [7.726, 0.898, 5.515], [8.556, 4.096, 9.859], [1.108, 3.358, 13.314], [0.268, 4.088, 5.47], [0.856, 7.983, 5.572], [8.346, 4.807, 22.817], [9.126, 8.278, 19.197], [1.802, 3.054, 22.441], [5.226, 1.211, 15.164], [8.343, 1.308, 22.812], [0.33, 10.056, 21.055], [9.716, 8.305, 21.342], [7.137, 4.563, 18.359], [9.399, 4.82, 14.51], [0.328, 3.057, 21.054], [5.145, 8.408, 17.296], [2.569, 1.63, 15.243], [1.796, 1.95, 17.916], [3.053, 10.062, 20.858], [4.209, 8.097, 19.098], [1.802, 10.056, 22.443], [1.802, 6.554, 22.437], [7.053, 6.555, 22.445], [4.638, 3.224, 17.095], [3.216, 3.082, 18.736], [4.468, 8.307, 21.339], [0.26, 8.305, 16.531], [3.096, 8.307, 22.809], [8.369, 10.094, 18.686], [5.646, 5.044, 17.11], [7.456, 1.609, 17.463], [7.049, 3.055, 22.441], [9.493, 6.493, 17.124], [8.476, 3.013, 18.64], [0.361, 4.989, 17.494], [0.653, 1.306, 22.869], [6.544, 4.894, 15.202], [3.096, 4.805, 22.807], [9.716, 1.306, 21.342], [3.391, 10.194, 15.137], [5.905, 8.309, 22.869], [5.578, 3.054, 21.051], [9.398, 9.755, 16.989], [9.561, 4.879, 19.229], [4.551, 1.575, 19.138], [5.417, 1.212, 17.328], [3.055, 6.557, 20.853], [7.689, 7.225, 14.128], [5.581, 6.557, 21.055], [4.464, 1.305, 21.342], [0.655, 4.808, 22.867], [6.51, 9.82, 17.959], [8.304, 10.056, 20.858], [7.051, 10.056, 22.441], [9.714, 4.806, 21.342], [8.346, 8.306, 22.815], [5.765, 2.27, 13.595], [0.655, 8.303, 22.868], [3.046, 6.465, 18.73], [8.255, 6.465, 18.69], [1.44, 3.93, 16.057], [4.385, 4.872, 19.137], [1.766, 9.327, 15.844], [4.112, 10.223, 17.092], [8.303, 6.556, 20.859], [0.331, 6.555, 21.047], [5.904, 4.805, 22.866], [9.367, 1.26, 19.253], [9.73, 3.363, 17.234], [4.467, 4.805, 21.337], [5.902, 1.305, 22.868], [3.049, 3.051, 20.854], [3.095, 1.307, 22.817], [6.643, 6.976, 17.6], [8.3, 3.059, 20.857], [10.228, 7.636, 14.712], [5.582, 10.057, 21.049], [9.611, 2.872, 14.162], [0.578, 5.4, 13.686], [4.189, 6.441, 17.016], [8.555, 0.723, 15.759], [5.648, 7.996, 13.605], [1.422, 7.005, 17.621], [2.695, 3.557, 14.532], [8.474, 0.689, 12.896], [6.389, 7.933, 11.8], [10.307, 1.536, 15.446], [1.19, 2.122, 16.292], [7.754, 2.028, 14.318], [1.856, 4.698, 18.792], [8.623, 6.69, 10.389], [7.827, 5.434, 14.137], [2.469, 5.613, 14.074], [9.832, 1.887, 12.344], [4.913, 8.648, 15.267]]}, "structure_after_r2SCAN": {"cell_angstrom": [10.5, 10.5, 28.0], "elements": "O O O Si O O Si Si O O O O O O Si O O Si Si O O O Si O O Si Si Si Si O O O Si Si O O O O O O O O O Si O Si O O O O O O Si Si Si O Si O Si O Si O O Si O Si Si O O O O O O O Hf O O O Hf O O O Hf O O O O Hf Hf Hf O Hf Hf Hf O Hf Hf O Hf O Hf Hf O O O Hf Hf O O O O O Hf O O O Hf O O O Hf Hf O Hf O Hf Hf O O O O O O O O O Hf O O O O O O O Mg Mg O Mg Mg O Mg Mg O O Ge O O O Ge O O O", "tags": "001010111011001110000110000011110101011110001100110011000111111100001100212122211211121222112121112111212212211112122212222121111112221122221212111111111111111111", "positions_angstrom": [[1.993, 1.491, 8.725], [4.124, 2.274, 7.328], [9.527, 8.104, 12.243], [9.264, 4.665, 5.804], [8.058, 1.37, 9.76], [5.684, 2.677, 5.297], [4.648, 9.715, 9.392], [3.512, 5.462, 12.744], [5.902, 0.106, 9.872], [8.797, 4.752, 7.358], [4.359, 6.83, 12.391], [1.004, 5.622, 9.276], [2.145, 7.383, 7.788], [10.11, 0.345, 8.48], [5.295, 4.191, 9.63], [8.693, 9.389, 10.158], [3.757, 3.694, 9.346], [0.971, 0.713, 7.718], [4.201, 2.12, 5.722], [4.209, 0.537, 5.36], [8.827, 8.846, 5.814], [1.781, 1.03, 11.848], [8.638, 0.043, 9.032], [0.707, 1.694, 6.435], [6.186, 9.282, 5.793], [2.077, 8.446, 6.556], [9.853, 7.606, 6.123], [4.667, 9.713, 6.181], [3.286, 0.41, 11.85], [6.803, 1.162, 12.052], [4.314, 1.58, 12.295], [6.382, 4.547, 8.485], [0.854, 7.152, 8.753], [8.756, 5.202, 10.978], [7.365, 2.613, 7.427], [4.395, 4.12, 13.188], [4.688, 10.034, 7.77], [7.757, 4.969, 12.256], [2.512, 5.317, 11.428], [0.447, 8.038, 10.046], [8.488, 9.736, 14.037], [10.065, 7.369, 7.75], [2.804, 2.816, 5.149], [7.881, 3.848, 8.345], [3.459, 10.308, 10.324], [6.589, 1.405, 10.484], [1.689, 9.894, 7.16], [1.978, 3.761, 7.426], [10.328, 5.239, 11.582], [5.254, 5.581, 10.452], [3.549, 8.567, 5.88], [7.71, 10.076, 7.817], [0.85, 2.334, 11.922], [1.187, 4.836, 10.663], [2.926, 2.761, 8.295], [8.186, 3.61, 5.131], [1.425, 3.113, 6.041], [4.7, 8.107, 9.736], [8.992, 8.237, 13.76], [1.089, 3.235, 10.545], [5.258, 7.14, 10.955], [5.955, 2.889, 10.378], [3.447, 9.758, 12.975], [9.413, 8.04, 10.651], [9.304, 6.249, 5.387], [7.235, 2.443, 5.805], [7.643, 9.903, 6.206], [7.726, 0.898, 5.515], [8.568, 4.049, 9.834], [1.135, 3.368, 13.162], [0.268, 4.088, 5.47], [0.856, 7.983, 5.572], [8.464, 4.731, 22.534], [9.275, 8.212, 18.892], [1.92, 2.978, 22.158], [5.29, 1.15, 14.968], [8.462, 1.232, 22.529], [0.449, 9.979, 20.772], [9.835, 8.228, 21.059], [7.247, 4.491, 18.11], [9.442, 4.822, 14.374], [0.447, 2.98, 20.77], [5.229, 8.348, 17.078], [2.627, 1.574, 15.009], [1.88, 1.861, 17.661], [3.172, 9.986, 20.574], [4.293, 8.03, 18.852], [1.921, 9.979, 22.16], [1.921, 6.478, 22.154], [7.172, 6.479, 22.162], [4.692, 3.148, 16.832], [3.298, 3.004, 18.459], [4.587, 8.231, 21.056], [0.307, 8.267, 16.403], [3.215, 8.231, 22.526], [8.459, 10.04, 18.43], [5.691, 4.975, 16.943], [7.545, 1.536, 17.243], [7.168, 2.978, 22.158], [9.559, 6.404, 16.86], [8.585, 2.936, 18.374], [0.45, 4.926, 17.253], [0.772, 1.23, 22.586], [6.556, 4.816, 15.018], [3.215, 4.728, 22.524], [9.835, 1.229, 21.058], [3.425, 10.141, 14.974], [6.024, 8.233, 22.586], [5.697, 2.978, 20.768], [9.457, 9.734, 16.736], [9.676, 4.803, 18.954], [4.66, 1.52, 18.886], [5.505, 1.13, 17.097], [3.174, 6.481, 20.57], [7.701, 7.201, 14.045], [5.7, 6.481, 20.772], [4.582, 1.228, 21.058], [0.774, 4.732, 22.584], [6.6, 9.754, 17.693], [8.423, 9.98, 20.575], [7.17, 9.979, 22.158], [9.833, 4.73, 21.059], [8.465, 8.229, 22.532], [5.804, 2.302, 13.473], [0.774, 8.226, 22.585], [3.128, 6.396, 18.471], [8.347, 6.386, 18.424], [1.51, 3.866, 15.826], [4.5, 4.798, 18.854], [1.813, 9.264, 15.692], [4.178, 10.167, 16.905], [8.422, 6.479, 20.576], [0.449, 6.479, 20.764], [6.023, 4.729, 22.583], [9.486, 1.19, 18.976], [9.833, 3.273, 16.963], [4.586, 4.729, 21.054], [6.021, 1.229, 22.585], [3.168, 2.975, 20.571], [3.214, 1.231, 22.534], [6.713, 6.904, 17.386], [8.419, 2.983, 20.574], [10.253, 7.65, 14.59], [5.701, 9.98, 20.766], [9.65, 2.885, 14.019], [0.621, 5.422, 13.576], [4.257, 6.387, 16.767], [8.616, 0.708, 15.558], [5.741, 8.005, 13.455], [1.478, 6.932, 17.435], [2.757, 3.518, 14.325], [8.502, 0.702, 12.747], [6.454, 7.9, 11.654], [10.379, 1.457, 15.176], [1.238, 2.059, 16.05], [7.796, 2.073, 14.17], [1.972, 4.618, 18.522], [8.64, 6.657, 10.259], [7.858, 5.409, 14.02], [2.499, 5.631, 13.972], [9.824, 1.928, 12.183], [4.954, 8.613, 15.074]]}, "run_times": ["melt and quench of 2 cells with the learned potential PET-MAD, 64 runs (162 atoms): 1,965 to 5,062 s each on 4 vCPUs (AMD EPYC, Intel Xeon).", "r²SCAN relaxation, 128 runs (162 atoms): 95 to 1,274 s each on 16 vCPUs (AMD EPYC, Intel Xeon).", "HSE06 single point, 3 runs (162 atoms): 422 to 584 s each on 16 vCPUs (AMD EPYC)."]}